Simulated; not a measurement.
{"formula": "Nb6CuGa", "space_group": "Pm-3", "property": "plasma frequency and Fermi velocity", "method": {"name": "r²SCAN", "program": "The DFT code and BoltzTraP2 26.3.1", "known_error": "In our tests on 28 metals, its plasma frequencies missed the measured ones by 13% in the median and were mostly too high, most of all in the magnets Fe and FeSn, at 1.7 and 2.6 times the measured."}, "notes": ["BoltzTraP2 interpolated the bands from 589 irreducible k-points. The sums over the Fermi surface are at 300 K, without spin–orbit coupling. The plasma frequency is Drude's, unscreened. All electrons are taken to have one mean free path λ, which isn't calculated. Correlations that make electrons heavier are left out."], "structure": {"cell": {"a": 5.132}, "sites": [["Nb", "6f", 0.2462, 0, 0.5], ["Cu", "1a", 0, 0, 0], ["Ga", "1b", 0.5, 0.5, 0.5]], "relaxed_in": "r²SCAN", "starting_structure": "a calculated one from the Alexandria database"}, "values": {"plasma_frequency_eV": 4.03, "rms_fermi_velocity_1e5_m_per_s": 2.82, "resistivity_times_mean_free_path_1e-16_ohm_m2": 9.62}, "ground_state": {"method": "r²SCAN", "program": "dft", "energy_above_hull_meV_per_atom": 71, "magnetic_order": "none"}, "notes_on_the_results": {"notes": ["On their own k-mesh, these sums have 1.31 states per eV and atom at the Fermi level."]}, "run_times": {"this_property": ["r²SCAN single point with band energies, 2 runs (8 atoms, 432 k-points): 12 s (bands at 45 k-points) and 15 s (bands at 90 k-points) on 4 vCPUs (AMD EPYC).", "r²SCAN single point with band energies, 5 runs (8 atoms, 432 k-points): from 11 s (bands at 589 k-points) to 14 s (bands at 320 k-points) on 16 vCPUs (AMD EPYC), summing to 61 s.", "BoltzTraP2, band interpolation and Boltzmann transport, 4 runs (8 atoms, 6 bands): from 4 s (238 irreducible k-points) to 8 s (589 irreducible k-points) on 4 vCPUs (AMD EPYC), summing to 22 s.", "Together these used 20 vCPU-minutes."]}}